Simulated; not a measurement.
{"formula": "Ta2Cr3Cu", "space_group": "P6_3/mmc", "property": "orbital make-up of the electronic states", "method": {"name": "r²SCAN, with Löwdin's projections of the states", "program": "our DFT code", "known_error": "In our tests on 61 crystals, our DFT code and VASP agreed within 0.05 eV on a centre and 1 point on a share nine times in ten, but another choice of orbitals often changes a share by 10 to 60% of itself, and typically moves a centre by 0.1 eV, or by 0.3 for an early metal's d and 0.7 for a metal's p."}, "notes": ["Our DFT code projects the states on free atoms' orbitals, made orthogonal by Löwdin's method, and our own script averages over energy, so counts and shares are approximate.", "A shell's centre is the mean energy of the middle 80% of its filled states, over all its element's atoms, and its marks are the means around their 10% and 90% points. Its count includes its share of the bonds, so a formally empty shell has one too.", "Energies are from the Fermi level, and states are counted down to −12 eV, or −17 for Ta 5d and Cr 3d. A shell may have gaps between its marks, so its centre is a mean and needn't be a level. Weight in a distant band can pull a mark far out, and the centre too.", "Densities of states are of both spins, and are converged to about 5%, except beside narrow peaks and in dips. Those at the Fermi level are averaged over about 0.1 eV, so beside a steep edge they take in its tail.", "The rest of the states lies in shells that aren't named, such as most elements' outer s, or in no orbital, as between the atoms. Most metals' empty p shells aren't projected on, so their neighbours' counts and shares take in part of that weight.", "These states are calculated without spin–orbit coupling, which would split Ta 5d.", "The remaining notes are on the crystal's structure and ground state.", "r²SCAN puts the magnetic metals Cr, Fe and Co too low in energy beside many of their compounds, so one that has been made can seem unstable, most of all where that element is among its competing phases.", "r²SCAN can give a metal moments that are too large, or that the real one lacks, and can choose the wrong order."], "caution": "The crystal's structure or ground state is in some doubt; see the notes after the results.", "values": {"filled_shells": {"Ta 5d": {"electrons_per_atom": 4.0, "centre_eV": -2.13, "lower_mark_eV": -4.6, "upper_mark_eV": -0.4}, "Cr 3d": {"electrons_per_atom": 5.2, "centre_eV": -1.94, "lower_mark_eV": -4.1, "upper_mark_eV": -0.5}, "Cu 3d": {"electrons_per_atom": 9.6, "centre_eV": -3.82, "lower_mark_eV": -4.7, "upper_mark_eV": -2.1}}, "states_at_the_fermi_level_per_eV_per_atom": 0.92, "mean_states_per_eV_per_atom_in_ranges_from_the_fermi_level": {"−1.5 to 0 eV": 1.14, "−0.3 to 0 eV": 1.04, "0 to 0.3 eV": 0.76, "0 to 1.5 eV": 0.82}, "shares_at_the_fermi_level_percent": {"Cr 3d": 52, "Ta 5d": 31, "Cu 3d": 5, "the rest": 12}, "states_at_the_fermi_level_per_eV_per_atom_of_its_element": {"Ta 5d": 0.86, "Cr 3d": 0.95, "Cu 3d": 0.29}}, "structure": {"cell": {"a": 4.769, "c": 8.295}, "sites": [["Ta", "4f", "1/3", "2/3", 0.0659], ["Cr", "6h", 0.8289, 0.6578, 0.25], ["Cu", "2a", 0, 0, 0]], "relaxed_in": "r²SCAN", "starting_structure": "a calculated one from the Materials Project"}, "ground_state": {"method": "r²SCAN", "program": "our DFT code", "energy_above_hull_meV_per_atom": 114, "magnetic_order": "ferrimagnetic", "kind_of_order_is_decided_in_this_method": false}, "notes_on_the_results": {"notes": ["Within 1.5 eV of the Fermi level the density of states, per eV and atom and averaged over about 0.1 eV, is highest (1.64) at −1.35 eV. It stays above half of that from −2.98 to +0.08 eV, which reaches beyond those 1.5 eV. Within 1.5 eV of the Fermi level it is lowest (0.35) at +0.70 eV.", "The remaining notes are on the crystal's structure and ground state.", "In its magnetic order, a distortion strains the crystal by up to 0.4%, which is averaged out in the structure that is given."]}, "run_times": {"this_property": ["Our DFT code, r²SCAN single point with density of states (12 atoms, 405 k-points, 2,048-point k-mesh for the density of states, spin-polarised): 2.2 min on 16 vCPUs (Intel Xeon)."]}}